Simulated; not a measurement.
{"formula": "FeNi14Sb", "space_group": "P4/mmm", "property": "plasma frequency and Fermi velocity", "method": {"name": "r²SCAN", "program": "The DFT code and BoltzTraP2 26.3.1", "known_error": "In our tests on 28 metals, its plasma frequencies missed the measured ones by 13% in the median and were mostly too high, most of all in the magnets Fe and FeSn, at 1.7 and 2.6 times the measured."}, "notes": ["BoltzTraP2 interpolated the bands from 700 irreducible k-points. The sums over the Fermi surface are at 300 K, without spin–orbit coupling. The plasma frequency is Drude's, unscreened. All electrons are taken to have one mean free path λ, which isn't calculated. Correlations that make electrons heavier are left out.", "These are the figures of the magnetic order that is given, and can change much with that order.", "The remaining notes are on the crystal's structure and ground state.", "r²SCAN puts the magnetic metals Cr, Fe and Co too low in energy beside many of their compounds, so one that has been made can seem unstable, most of all where that element is among its competing phases.", "r²SCAN can give a metal moments that are too large, or that the real one lacks, and can choose the wrong order."], "values": {"plasma_frequency_eV": 4.08, "rms_fermi_velocity_1e5_m_per_s": 2.39, "resistivity_times_mean_free_path_1e-16_ohm_m2": 10.5, "lowest_plasma_frequency_eV": 4.07, "highest_plasma_frequency_eV": 4.08, "resistivity_times_mean_free_path_along_best_axis_1e-16_ohm_m2": 10.5, "resistivity_times_mean_free_path_along_worst_axis_1e-16_ohm_m2": 10.6, "spin_polarisation_of_current_percent": 60}, "structure": {"cell": {"a": 5.032, "c": 7.039}, "sites": [["Fe", "1a", 0, 0, 0], ["Ni", "1b", 0, 0, 0.5], ["Ni", "1d", 0.5, 0.5, 0.5], ["Ni", "2e", 0, 0.5, 0.5], ["Ni", "2f", 0, 0.5, 0], ["Ni", "8r", 0.2447, 0.2447, 0.2589], ["Sb", "1c", 0.5, 0.5, 0]], "relaxed_in": "r²SCAN", "starting_structure": "a calculated one from the Alexandria database"}, "ground_state": {"method": "r²SCAN", "program": "dft", "energy_above_hull_meV_per_atom": 51, "magnetic_order": "ferromagnetic"}, "notes_on_the_results": {"notes": ["The plasma frequency is 4.08 eV in the ab plane and 4.07 along c, with a root mean square of 4.08.", "The resistivity times λ is 10.5 × 10⁻¹⁶ Ω m² in the ab plane and 10.6 along c, with a harmonic mean of 10.5.", "The mean plasma frequency is 3.64 eV for the majority spin and 1.84 eV for the minority spin, which add in squares. In these sums the two spins have 0.17 and 1.07 states per eV and atom, with root-mean-square velocities of 5.78 and 1.16 × 10⁵ m/s. With one relaxation time, the current's spin polarisation is 60%, in favour of the majority spin."]}, "run_times": {"this_property": ["r²SCAN single point with band energies, 13 runs (16 atoms, 1,210 k-points, spin-polarised): from 31 s (bands at 137 k-points) to 4.3 min (bands at 233 k-points) on 16 vCPUs, summing to 15 min.", "BoltzTraP2, band interpolation and Boltzmann transport, 4 runs (16 atoms, 27 bands): from 7 s (50 irreducible k-points) to 15 s (700 irreducible k-points) on 4 vCPUs (AMD EPYC), summing to 45 s.", "Together these used 4.1 vCPU-hours."]}}